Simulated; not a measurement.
{"formula": "CaZn2As2", "space_group": "P-3m1", "property": "point defect", "of": {"defect": "Al on Zn's site"}, "method": {"name": "r²SCAN supercell at one k-point, searched from several starting structures in PBEsol, corrected for its size, and set against HSE06's band edges", "program": "VASP 6.6.1, with our DFT code for the band edges and the permittivity, and pydefect 0.10.1 for the correction", "known_error": "Twenty donors' levels were 0.15 eV from measured ones on average, but the seven deeper than 0.1 eV were 0.4 off and the worst 1.4; formation energies were 0.5 eV off for Schottky and Frenkel pairs, nearly all in halides, and a like calculation of neutral oxygen vacancies was 0.8 eV off."}, "notes": ["Charges from +1 to −1 were calculated, in a supercell of 50 atoms whose images lie 10.0 Å apart. There, at one mean-value k-point, away from Γ, VASP relaxed ten defect structures with PBEsol, and then, with r²SCAN, the best at each charge that the defect held. A relaxation stops, often at its first step in the second functional, once it is predicted to gain under 4 meV more in the first or 8 meV in the second, and that gain is counted. One that runs out of steps may have up to 50 meV left. The size correction (after Kumagai and Oba) uses a static permittivity of 18 to 21 by axis.", "Only the nearest neighbours are listed, so longer bonds may be left out."], "caution": "Some of these results are doubtful; see the notes after them.", "values": {"host_band_gap_eV": 1.28, "stable_charges": [1, 0], "transition_levels": [{"charges": "+1/0", "above_valence_band_eV": 1.27, "below_conduction_band_eV": 0.01, "kind": "shallow donor"}], "formation_energy_with_fermi_level_at_valence_band_top_eV": {"+1": -0.25, "0": 1.03}, "formation_energy_with_fermi_level_in_mid_gap_eV": 0.4, "growth_for_these_energies": {"favours_the_defect": "most", "chemical_potentials_from_elements_at_0_K_eV": {"Al": -0.27, "Zn": -0.06}, "in_equilibrium_with": ["solid Ca₄Zn₅₁ from the Materials Project", "solid AlAs from the Materials Project", "solid Ca₃Al₂As₄ from the Materials Project"]}}, "structure": {"cell": {"a": 4.146, "c": 6.99}, "sites": [["Ca", "1a", 0, 0, 0], ["Zn", "2d", "1/3", "2/3", 0.3691], ["As", "2d", "1/3", "2/3", 0.7404]], "relaxed_in": "r²SCAN", "starting_structure": "a measured one from the Crystallography Open Database"}, "ground_state": {"method": "r²SCAN", "program": "our DFT code", "energy_above_hull_meV_per_atom": 0, "magnetic_order": "none"}, "notes_on_the_results": {"notes": ["Aligned by the mean electrostatic potential, HSE06's valence-band top lies 0.18 eV below r²SCAN's, and its conduction-band bottom 0.24 eV above r²SCAN's, whose gap is 0.87 eV with the supercell's settings. Unless it is said below, a deep level stays put while those edges move, so its depth changes by that edge's shift.", "The level (+1/0) is shallow: no deeper state of its electron was found by a search that began in PBEsol, and a hydrogen-like model with a calculated band mass of 0.2 free-electron masses binds it by under 0.01 eV.", "At a charge of +1, it has 4 As at 2.49 Å and 3 Zn at 3.02 to 3.09 Å, where Zn had 4 As at 2.51 to 2.60 Å and 3 Zn at 3.01 Å.", "At a charge of −1 the extra electrons spread widely from each of the search's usual starting structures that settled in PBEsol, whose conduction band lies too low. So four distorted starting structures were relaxed again at a k-point where that band lies 0.42 eV higher. None gave a settled structure with those electrons localised in the gap. A DX centre isn't ruled out.", "With the Fermi level less than 0.25 eV above the valence-band top its energy is below zero, so it would form until it had pushed the Fermi level back.", "The remaining notes are on the crystal's structure and ground state.", "At its size, the gap in r²SCAN is typically 20 to 40% too narrow, by our tests, and can be under half the real one."]}, "run_times": {"this_property": ["Our DFT code, r²SCAN single point (5 atoms, 144 k-points): 6 s on 4 vCPUs (AMD EPYC).", "Our DFT code, HSE06 single point with band energies (5 atoms, 196 k-points, bands at 1 k-point): 22 s on 16 vCPUs (AMD EPYC).", "Our DFT code, r²SCAN single point with band energies (5 atoms, 240 k-points, bands at 4 k-points): 5 s on 4 vCPUs (AMD EPYC).", "Our DFT code, r²SCAN DFPT Γ-point phonons, permittivity and Born charges with their ground state (5 atoms, 243 k-points, 1,125-point k-mesh for the density and further k-points of its own for the field's response): 39 s on 16 vCPUs (AMD EPYC).", "pydefect, finite-size charge corrections, 9 runs: 2 to 4 s each on 4 vCPUs (AMD EPYC), summing to 21 s.", "Its runs, timed or not, include those on the perfect crystal, and any on an element, but not those behind its hull of competing phases."]}}